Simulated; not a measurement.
{"material": "amorphous SiO₂/largely crystalline HfO₂ with an oxide layer of 50% Ac and 50% Sn", "family": "dipole layers between amorphous silica and largely crystalline hafnia", "design": {"dopant": "Ac", "codopant": "Sn", "share": 50}, "added_cations_1e14_per_cm2": {"Ac": 3.63, "Sn": 3.63}, "method": "Learned potentials made this structure. NEP89 quenched the two films, and PET-MAD relaxed them, and then, with every mass set to 25 u, melted the middle of the stack at 5000 K, held it at 3200 K for 4.5 ps, cooled it to 1400 K in 9 ps and then to 100 K, and relaxed it. r²SCAN at 500 eV (PAW, Γ point, dipole correction) then relaxed it for up to 12 steps, towards 0.12 eV/Å. Atoms tagged 0 stayed where the potentials put them, and those tagged 2 moved as one body. The undoped stacks' and crystalline oxides' values were calculated beforehand in the DFT code, with the same PAW files. A threshold shift is the vacuum step of a blank, which is the same stack with a layer of HfO₂, less this stack's.", "check_against_measurements": "This method missed its check: for six elements, differences between mean shifts were 0.32 V off, where 0.25 was allowed and predicting no change gives 0.44. That supports a large change's direction, and not its size. The other quantities are unchecked. No measured shift was compared for Ac. No measured shift was compared for Sn.", "limits": "There is no silicon channel, gate metal or fixed charge, and the layer was put at the interface by hand. The potentials have no explicit long-range electrostatics. PET-MAD's energies favour large dipoles more than r²SCAN's do, so it probably exaggerates differences between layers. The slab's free faces can set its gap. The melt's height is fixed by an assumed volume for each oxide, which the added thickness mostly repeats.", "note": "This is one small glass. Its step scatters from glass to glass by 0.6 to 1.2 V, depending on the layer, so only the mean of many is a prediction. A state's shares are as the DFT code divides it among the atoms, and another division would give other shares.", "zero_of_the_shifts": "The blank only adds HfO₂ to HfO₂, which should shift nothing, yet its vacuum step lies 0.26 ± 0.05 V from that of the stack with no layer, for an unknown cause. So the zero of these shifts is unsure by about that much, and those from the blank were mostly more negative than the measured ones.", "threshold_shift_of_all_cells_V": {"mean": -0.503, "standard_error": 0.077, "cells": 111, "mean_from_the_stack_with_no_layer": -0.244}, "r2SCAN": {"vacuum_step_hafnia_less_silica_eV": -1.502, "slab_gap_eV": 3.717, "highest_filled_state_shares": {"O": 0.95, "Si": 0.02, "Hf": 0.01, "Ac": 0.01, "Sn": 0.0}, "lowest_empty_state_shares": {"O": 0.6, "Si": 0.04, "Hf": 0.11, "Ac": 0.02, "Sn": 0.24}, "threshold_shift_V": -0.275, "largest_force_left_eV_per_angstrom": 0.102, "dopants": {"Ac": {"effective_coordination_number": 5.69, "oxygen_bond_angstrom": 2.585, "share_of_its_oxygens_on_Si": 0.5, "share_of_its_oxygens_on_Hf": 0.54}, "Sn": {"effective_coordination_number": 5.09, "oxygen_bond_angstrom": 2.036, "share_of_its_oxygens_on_Si": 0.52, "share_of_its_oxygens_on_Hf": 0.48}}, "Si_O_Si_bridges": 38, "oxygens_on_one_Si": 20, "O_O_bonds": 0}, "structure_from_the_learned_potentials": {"cell_angstrom": [10.5, 10.5, 30.0], "elements": "O O Si O Si Si Si O O O O Si O O O O O O O Si O Si O Si O Si Si O O Si O Si O O O O O Si O O Si O Si Si O O Si O O O O Si Si O O O Si O Si O O O O O O O O Si O Si Si O O O O O Hf O O Hf Hf Hf O O Hf O O O O O Hf O O Hf Hf Hf Hf O O O O O Hf O Hf O O O Hf O O O O O O O Hf Hf Hf Hf Hf O Hf Hf O O O O O O Hf O O Hf O O O Hf O O Hf O O O O O O O O Ac Sn O O O Sn O Ac O O Ac O O Sn O Sn Ac", "tags": "1010111001001001011010101001001001000011101110100000010011100111011000101121211111112112222112121211112112212112222211111121211111112111122111111111111111111111111111", "positions_angstrom": [[3.58, 1.406, 10.009], [4.858, 1.587, 7.618], [3.521, 8.172, 9.937], [4.294, 5.002, 6.696], [0.974, 4.38, 11.52], [8.017, 2.466, 12.191], [3.691, 4.091, 15.685], [9.667, 4.363, 6.101], [8.791, 8.791, 8.244], [6.414, 2.367, 12.549], [9.619, 6.216, 7.764], [8.195, 3.984, 6.721], [8.155, 2.744, 10.619], [8.882, 0.385, 5.149], [7.023, 5.058, 6.365], [9.182, 0.219, 9.834], [2.601, 3.229, 5.885], [8.786, 3.413, 13.222], [0.586, 5.856, 12.126], [2.325, 1.642, 5.986], [3.273, 1.003, 16.493], [7.65, 1.052, 5.995], [2.021, 0.301, 13.187], [9.894, 7.629, 8.5], [6.128, 7.92, 12.955], [5.708, 5.776, 6.953], [1.197, 8.036, 6.225], [4.486, 1.353, 18.793], [0.794, 8.129, 7.822], [0.125, 5.529, 6.67], [2.157, 9.018, 10.182], [8.999, 10.402, 8.25], [2.305, 1.253, 7.589], [4.259, 5.631, 15.812], [0.942, 1.291, 5.243], [7.701, 0.554, 7.547], [5.988, 5.991, 8.541], [3.509, 1.893, 8.495], [4.736, 8.917, 10.743], [7.926, 5.251, 10.367], [6.493, 5.925, 10.047], [0.524, 9.231, 5.372], [6.167, 8.544, 11.46], [1.823, 9.45, 14.067], [1.068, 3.061, 12.456], [8.339, 3.732, 8.318], [3.479, 2.044, 17.716], [3.242, 3.494, 8.505], [4.696, 9.592, 7.061], [5.389, 7.23, 6.291], [7.774, 2.646, 5.942], [4.857, 0.524, 6.36], [4.173, 8.086, 6.969], [10.405, 4.134, 10.252], [3.883, 7.493, 8.463], [3.593, 0.827, 5.376], [8.815, 3.99, 9.844], [2.046, 4.009, 15.619], [3.794, 5.569, 11.541], [1.544, 5.079, 7.33], [6.196, 0.616, 5.462], [7.157, 9.822, 11.384], [8.863, 1.012, 12.307], [3.085, 6.865, 10.847], [0.556, 6.672, 5.604], [6.824, 7.425, 10.511], [7.208, 5.76, 14.539], [10.387, 0.167, 5.729], [2.803, 8.039, 6.108], [2.924, 4.26, 7.1], [8.745, 10.203, 11.318], [10.269, 0.291, 7.34], [2.464, 2.823, 22.133], [8.373, 1.042, 22.059], [5.984, 4.532, 23.027], [7.911, 1.149, 14.858], [1.71, 6.278, 24.004], [5.007, 6.286, 21.402], [1.427, 9.215, 18.147], [10.428, 9.219, 16.892], [1.613, 6.182, 20.127], [1.444, 9.483, 20.095], [3.113, 8.943, 14.898], [8.334, 8.115, 22.06], [9.395, 1.03, 23.782], [4.89, 2.733, 21.575], [2.965, 7.85, 20.127], [5.983, 1.032, 23.034], [8.181, 2.78, 24.128], [3.039, 8.03, 23.965], [6.872, 6.284, 22.409], [10.118, 2.48, 19.771], [6.875, 3.185, 16.166], [1.71, 9.776, 24.007], [3.936, 8.005, 22.092], [6.873, 2.781, 22.409], [1.578, 2.881, 20.204], [8.179, 6.274, 24.124], [7.879, 6.262, 20.346], [5.024, 0.58, 14.331], [6.563, 8.263, 18.762], [7.327, 1.224, 18.626], [9.396, 4.53, 23.769], [0.622, 9.859, 15.094], [8.125, 1.509, 16.781], [3.035, 1.028, 23.955], [10.458, 2.772, 23.065], [0.214, 7.634, 20.322], [6.873, 9.782, 22.412], [8.357, 4.581, 22.111], [9.983, 10.015, 20.1], [8.178, 9.776, 24.135], [10.457, 6.278, 23.068], [10.457, 9.776, 23.077], [5.982, 8.032, 23.036], [0.67, 4.525, 24.842], [3.982, 4.522, 22.1], [3.841, 1.027, 22.038], [5.797, 10.276, 18.906], [8.903, 4.436, 20.092], [4.458, 9.962, 15.934], [1.543, 5.769, 18.128], [9.395, 8.03, 23.777], [8.668, 8.145, 19.988], [3.037, 4.532, 23.954], [4.181, 3.406, 17.088], [6.54, 10.234, 16.845], [2.475, 9.597, 22.122], [9.897, 5.548, 15.623], [7.587, 2.927, 20.482], [0.548, 4.495, 16.918], [4.912, 9.829, 21.271], [0.669, 1.03, 24.851], [8.723, 1.098, 20.068], [5.547, 8.022, 15.764], [9.639, 0.396, 17.333], [4.346, 9.224, 17.889], [1.708, 2.777, 24.002], [0.668, 8.024, 24.849], [2.98, 4.532, 20.245], [8.033, 4.848, 16.308], [2.522, 6.302, 22.142], [2.237, 0.925, 20.466], [0.356, 4.675, 20.617], [8.809, 8.351, 15.472], [9.681, 9.033, 11.943], [9.085, 8.142, 18.002], [4.016, 5.841, 13.102], [6.913, 6.175, 17.206], [9.157, 6.898, 13.606], [6.16, 2.172, 14.524], [9.182, 4.722, 18.095], [5.25, 5.25, 10.885], [2.671, 4.415, 11.233], [7.338, 8.198, 16.834], [10.119, 7.265, 10.033], [10.44, 1.844, 14.191], [4.407, 3.304, 14.425], [7.376, 9.876, 20.403], [3.529, 1.855, 12.231], [1.318, 8.136, 13.23], [9.632, 2.957, 16.317], [0.932, 7.898, 11.313], [2.038, 2.664, 18.264], [5.365, 6.602, 14.346], [4.578, 6.858, 18.188]]}, "structure_after_r2SCAN": {"cell_angstrom": [10.5, 10.5, 30.0], "elements": "O O Si O Si Si Si O O O O Si O O O O O O O Si O Si O Si O Si Si O O Si O Si O O O O O Si O O Si O Si Si O O Si O O O O Si Si O O O Si O Si O O O O O O O O Si O Si Si O O O O O Hf O O Hf Hf Hf O O Hf O O O O O Hf O O Hf Hf Hf Hf O O O O O Hf O Hf O O O Hf O O O O O O O Hf Hf Hf Hf Hf O Hf Hf O O O O O O Hf O O Hf O O O Hf O O Hf O O O O O O O O Ac Sn O O O Sn O Ac O O Ac O O Sn O Sn Ac", "tags": "1010111001001001011010101001001001000011101110100000010011100111011000101121211111112112222112121211112112212112222211111121211111112111122111111111111111111111111111", "positions_angstrom": [[3.553, 1.374, 9.992], [4.858, 1.587, 7.618], [3.383, 8.149, 9.904], [4.294, 5.002, 6.696], [0.78, 4.357, 11.6], [7.802, 2.446, 12.191], [3.311, 4.261, 15.65], [9.667, 4.363, 6.101], [8.791, 8.791, 8.244], [6.189, 2.448, 12.53], [9.619, 6.216, 7.764], [8.195, 3.984, 6.721], [7.972, 2.667, 10.601], [8.882, 0.385, 5.149], [7.023, 5.058, 6.365], [9.148, 0.223, 9.839], [2.601, 3.229, 5.885], [8.599, 3.416, 13.176], [0.378, 5.839, 12.153], [2.325, 1.642, 5.986], [2.852, 1.176, 16.478], [7.65, 1.052, 5.995], [1.684, 0.295, 13.18], [9.894, 7.629, 8.5], [5.912, 8.119, 13.037], [5.708, 5.776, 6.953], [1.197, 8.036, 6.225], [4.074, 1.55, 18.766], [0.794, 8.129, 7.822], [0.125, 5.529, 6.67], [2.022, 8.99, 10.162], [8.999, 10.402, 8.25], [2.305, 1.253, 7.589], [3.87, 5.806, 15.75], [0.942, 1.291, 5.243], [7.701, 0.554, 7.547], [5.988, 5.991, 8.541], [3.509, 1.893, 8.495], [4.586, 8.857, 10.739], [7.773, 5.162, 10.406], [6.349, 5.846, 10.084], [0.524, 9.231, 5.372], [6.004, 8.544, 11.48], [1.571, 9.419, 14.014], [0.881, 3.06, 12.559], [8.339, 3.732, 8.318], [3.044, 2.232, 17.699], [3.242, 3.494, 8.505], [4.696, 9.592, 7.061], [5.389, 7.23, 6.291], [7.774, 2.646, 5.942], [4.857, 0.524, 6.36], [4.173, 8.086, 6.969], [10.257, 4.056, 10.317], [3.883, 7.493, 8.463], [3.593, 0.827, 5.376], [8.682, 3.92, 9.883], [1.661, 4.21, 15.623], [3.614, 5.543, 11.481], [1.544, 5.079, 7.33], [6.196, 0.616, 5.462], [7.039, 9.763, 11.249], [8.62, 0.968, 12.328], [2.886, 6.797, 10.726], [0.556, 6.672, 5.604], [6.651, 7.29, 10.711], [6.855, 5.847, 14.536], [10.387, 0.167, 5.729], [2.803, 8.039, 6.108], [2.924, 4.26, 7.1], [8.617, 10.186, 11.291], [10.269, 0.291, 7.34], [1.812, 2.987, 22.186], [7.714, 1.209, 22.144], [5.337, 4.706, 23.084], [7.533, 1.31, 14.836], [1.062, 6.453, 24.061], [4.377, 6.457, 21.474], [0.91, 9.379, 18.187], [10.012, 9.282, 16.813], [1.039, 6.367, 20.165], [0.868, 9.652, 20.115], [2.88, 9.01, 14.864], [7.696, 8.312, 22.096], [8.747, 1.204, 23.839], [4.254, 2.91, 21.634], [2.369, 8.036, 20.192], [5.335, 1.206, 23.091], [7.533, 2.954, 24.185], [2.392, 8.204, 24.022], [6.225, 6.459, 22.466], [9.586, 2.634, 19.83], [6.493, 3.341, 16.157], [1.062, 9.95, 24.064], [3.298, 8.186, 22.157], [6.226, 2.955, 22.466], [1.049, 3.047, 20.204], [7.531, 6.448, 24.181], [7.316, 6.442, 20.389], [4.643, 0.78, 14.312], [6.136, 8.455, 18.752], [7.021, 1.33, 18.57], [8.749, 4.704, 23.826], [0.317, 9.664, 15.015], [7.796, 1.699, 16.738], [2.388, 1.202, 24.012], [9.811, 2.946, 23.122], [-0.378, 7.811, 20.345], [6.226, 9.956, 22.469], [7.712, 4.75, 22.163], [9.401, 10.21, 20.142], [7.531, 9.95, 24.192], [9.81, 6.452, 23.125], [9.809, 9.95, 23.134], [5.335, 8.206, 23.093], [0.022, 4.699, 24.899], [3.339, 4.699, 22.164], [3.221, 1.189, 22.116], [5.375, 10.476, 18.811], [8.336, 4.621, 20.136], [4.088, 10.157, 15.903], [1.052, 5.946, 18.17], [8.747, 8.204, 23.834], [8.077, 8.344, 20.017], [2.39, 4.706, 24.011], [3.749, 3.596, 17.084], [6.1, 10.418, 16.806], [1.804, 9.78, 22.18], [9.511, 5.738, 15.683], [6.994, 3.086, 20.529], [0.157, 4.641, 16.918], [4.264, 9.975, 21.457], [0.022, 1.204, 24.908], [8.167, 1.303, 20.185], [5.172, 8.178, 15.778], [9.382, 0.569, 16.901], [3.911, 9.41, 17.862], [1.061, 2.951, 24.059], [0.021, 8.199, 24.906], [2.395, 4.698, 20.296], [7.645, 5.011, 16.333], [1.88, 6.461, 22.201], [1.72, 1.098, 20.463], [-0.226, 4.861, 20.66], [8.404, 8.436, 15.481], [9.539, 9.004, 11.92], [8.612, 8.412, 18.043], [3.865, 5.965, 13.0], [6.49, 6.336, 17.204], [8.872, 6.958, 13.576], [5.817, 2.351, 14.486], [8.695, 4.877, 18.159], [5.039, 5.158, 10.798], [2.471, 4.391, 11.274], [6.934, 8.339, 16.824], [10.046, 7.218, 10.019], [10.174, 1.799, 14.26], [4.057, 3.467, 14.415], [6.73, 10.103, 20.457], [3.229, 1.874, 12.211], [1.229, 8.068, 13.183], [9.239, 3.169, 16.342], [0.822, 7.836, 11.309], [1.589, 2.832, 18.26], [5.066, 6.769, 14.338], [4.104, 7.027, 18.103]]}, "run_times": ["melt and quench of 2 cells with the learned potential PET-MAD, 64 runs (166 atoms): 2,729 to 7,114 s each on 4 vCPUs (AMD EPYC, Intel Xeon).", "r²SCAN relaxation, 127 runs (166 atoms): 375 to 3,554 s each on 16 vCPUs (AMD EPYC, Intel Xeon).", "HSE06 single point, 3 runs (166 atoms): 745 to 1,917 s each on 16 vCPUs (AMD EPYC, Intel Xeon)."]}